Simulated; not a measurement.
{"material": "Be(0001) on Ga₂O₃(100) (β-gallia structure)", "family": "metal films on ceramics with which they would react", "design": {"metal": "Be(0001)", "substrate": "Ga2O3(100)"}, "interface": "Be(0001) on Ga₂O₃(100) (β-gallia structure)", "metal_structure": "hcp", "model": "A clean film on a clean face, at 0 K. It is strained to a common cell with at least six of its atoms to a layer, and never to a smaller one or a multiple of that, even where the two lattices match, so it usually meets the face at many different sites. The work of adhesion is the work to part them, or twice the metal's surface energy if that is less. The contact angle follows from it by the Young–Dupré equation.", "method": "r²SCAN+rVV10 with PAW at 450 eV, in the DFT code. The learned potential PET-MAD searched for the face's reconstruction and the film's placing, and DFT relaxed the lowest that it found, with the ceramic's lower half held and the film's outer layers rigid. There is no dipole correction. Each material's crystal and surface energy, and an insulator's band edges, were calculated once beforehand, and aren't among this design's timed runs.", "check_against_measurements": {"summary": "This method failed its check. On 45 pairs that would react, changes in the work of adhesion were 1.3 J/m² from those of liquid drops, mostly read at second hand, where 0.45 was allowed and predicting none gives 0.94. Under half of the large changes had the right sign. The drops' works were divided by 0.78, for temperature. A real drop lies on the products of its reaction, while this film lies on the unreacted crystal. The angle was not scored, and the height and any barrier are unchecked.", "properties": {}}, "warnings": ["A barrier below about 1 eV may be no barrier at all, since r²SCAN's Fermi level stops near its own conduction edge, which lies up to 0.8 eV below HSE06's."], "caution": "Some of these results are doubtful; see the notes after them.", "work_of_adhesion_J_per_m2": 0.48, "work_to_part_J_per_m2": 0.48, "work_to_part_before_sides_relax_J_per_m2": 1.27, "work_to_part_by_PET_MAD_J_per_m2": 0.21, "given_back_as_sides_relax_J_per_m2": {"film": 0.55, "ceramic": 0.23}, "contact_angle_degrees": 139, "metal_surface_energy_J_per_m2": 1.99, "ceramic_surface_energy_mean_of_both_faces_J_per_m2": 0.88, "first_layer_above_highest_ceramic_atom_angstrom": 2.42, "first_layer_to_nearest_ceramic_atom": {"Be–O": {"least_angstrom": 1.67, "mean_angstrom": 2.84, "film_atoms": 12, "film_atoms_near_the_least": 2, "near_means_within_angstrom": 0.35}, "Be–Ga": {"least_angstrom": 2.74, "mean_angstrom": 3.24, "film_atoms": 12, "film_atoms_near_the_least": 5, "near_means_within_angstrom": 0.35}}, "in_the_top_angstrom_of_a_cell_of_the_bare_face": "2 O and 2 Ga", "area_angstrom2": 52.7, "film_principal_strains": [0.0308, -0.0366], "angle_as_laid_between_film_shortest_in_plane_bond_and_face_shortest_repeat_degrees": 0.0, "k_mesh": [4, 3, 1], "electron_barrier_with_HSE06_edges_eV": 0.65, "ceramic_HSE06_gap_on_its_mesh_eV": 4.26, "barrier_range_over_the_middle_atoms_eV": 0.51, "barrier_definition": "The bulk's HSE06 conduction edge, lined up on the electrostatic potential at the slab's middle atoms, less the slab's r²SCAN+rVV10 Fermi level. The range is the span of those atoms' line-ups. That span is between single sites of a thin, relaxed slab, and isn't the mean's error. In 173 test designs the innermost atoms alone moved the mean by at most about 0.25 eV.", "bulk_HSE06_and_r2SCAN_edges_seconds_on_16_CPUs": 66, "crystals": ["Ga₂O₃ is indexed in C2/m, with a = 12.210 Å, b = 3.032 Å, c = 5.794 Å, β = 103.8°, as DFT relaxed it."], "structure_relaxed_by_PET_MAD": {"cell_angstrom": [[3.032, 5.794, 0.0], [-6.065, 5.794, 0.0], [0.0, 0.0, 29.199]], "elements": ["O", "O", "O", "O", "O", "O", "Ga", "Ga", "Ga", "Ga", "Ga", "Ga", "O", "O", "O", "O", "O", "O", "Ga", "Ga", "Ga", "Ga", "Ga", "Ga", "O", "O", "O", "O", "O", "O", "O", "O", "O", "O", "O", "O", "Ga", "Ga", "Ga", "Ga", "Ga", "Ga", "O", "O", "O", "O", "O", "O", "Ga", "Ga", "Ga", "Ga", "Ga", "Ga", "O", "O", "O", "O", "O", "O", "Be", "Be", "Be", "Be", "Be", "Be", "Be", "Be", "Be", "Be", "Be", "Be", "Be", "Be", "Be", "Be", "Be", "Be", "Be", "Be", "Be", "Be", "Be", "Be", "Be", "Be", "Be", "Be", "Be", "Be", "Be", "Be", "Be", "Be", "Be", "Be", "Be", "Be", "Be", "Be", "Be", "Be", "Be", "Be", "Be", "Be", "Be", "Be"], "positions_angstrom": [[-3.034, 11.416, 5.5], [-0.001, 5.622, 5.5], [-3.034, 5.622, 5.5], [-3.031, 8.907, 5.521], [0.002, 3.113, 5.521], [-3.031, 3.113, 5.521], [-4.549, 4.37, 5.765], [1.515, 4.37, 5.765], [-1.517, 4.37, 5.765], [-3.031, 7.26, 6.404], [0.001, 1.465, 6.404], [0.001, 7.26, 6.404], [-1.515, 7.25, 7.475], [-4.548, 7.25, 7.475], [-1.515, 1.456, 7.475], [-4.548, 4.403, 7.658], [1.517, 4.403, 7.658], [-1.515, 4.403, 7.658], [-3.032, 10.16, 8.669], [0.001, 4.366, 8.669], [-3.032, 4.366, 8.669], [-1.516, 7.35, 9.451], [-4.548, 7.35, 9.451], [-1.516, 1.556, 9.451], [-3.032, 8.558, 9.529], [0.0, 2.764, 9.529], [0.0, 8.558, 9.529], [-3.032, 5.952, 9.618], [0.0, 0.158, 9.618], [0.0, 5.952, 9.618], [-1.51, 7.13, 11.48], [-4.546, 7.12, 11.474], [1.508, 7.13, 11.474], [-4.541, 4.54, 11.589], [1.515, 4.541, 11.574], [-1.522, 4.539, 11.587], [-3.034, 11.539, 11.613], [-0.002, 5.748, 11.611], [-3.03, 5.751, 11.618], [-1.498, 8.72, 12.434], [1.517, 2.922, 12.404], [-1.536, 2.923, 12.427], [-3.029, 8.669, 13.452], [-0.005, 2.882, 13.446], [0.001, 8.659, 13.522], [-3.022, 5.863, 13.603], [-0.012, 0.089, 13.584], [0.007, 5.888, 13.591], [-1.503, 5.821, 14.616], [-4.555, 5.869, 14.615], [1.516, 5.827, 14.618], [-3.07, 8.766, 15.356], [0.035, 2.956, 15.348], [-3.041, 3.056, 15.45], [-1.561, 10.006, 15.46], [1.51, 4.215, 15.509], [-1.474, 4.183, 15.475], [-1.514, 7.388, 15.685], [-4.547, 7.479, 15.534], [-1.502, 1.594, 15.692], [-2.396, 9.204, 18.278], [-1.263, 7.292, 17.308], [0.14, 5.483, 18.253], [-4.66, 9.228, 18.269], [-3.404, 7.286, 18.26], [-2.136, 5.396, 18.281], [-0.868, 3.41, 18.295], [-5.657, 7.288, 18.265], [-4.392, 5.348, 18.25], [-3.153, 3.356, 18.23], [1.298, 7.26, 17.309], [-3.633, 11.167, 18.272], [-3.488, 9.853, 20.094], [-2.197, 7.891, 20.073], [-0.965, 5.972, 20.131], [0.279, 4.08, 20.073], [-4.503, 7.918, 20.085], [-3.243, 5.987, 20.108], [-2.002, 4.041, 20.063], [-0.706, 2.125, 20.13], [-5.526, 5.995, 20.102], [-1.213, 9.823, 20.065], [0.076, 7.88, 20.103], [1.302, 5.991, 20.122], [-2.365, 9.204, 21.914], [-1.102, 7.273, 21.914], [0.162, 5.342, 21.914], [-4.64, 9.204, 21.914], [-3.376, 7.273, 21.914], [-2.113, 5.342, 21.914], [-0.849, 3.41, 21.914], [-5.65, 7.273, 21.914], [-4.387, 5.342, 21.914], [-3.123, 3.41, 21.914], [1.172, 7.273, 21.914], [-3.629, 11.136, 21.914], [-3.545, 9.848, 23.699], [-2.281, 7.917, 23.699], [-1.018, 5.985, 23.699], [0.246, 4.054, 23.699], [-4.555, 7.917, 23.699], [-3.292, 5.985, 23.699], [-2.028, 4.054, 23.699], [-0.765, 2.123, 23.699], [-5.566, 5.985, 23.699], [-1.27, 9.848, 23.699], [-0.007, 7.917, 23.699], [1.256, 5.985, 23.699]]}, "structure_relaxed_by_DFT": {"cell_angstrom": [[3.032, 5.794, 0.0], [-6.065, 5.794, 0.0], [0.0, 0.0, 29.199]], "elements": ["O", "O", "O", "O", "O", "O", "Ga", "Ga", "Ga", "Ga", "Ga", "Ga", "O", "O", "O", "O", "O", "O", "Ga", "Ga", "Ga", "Ga", "Ga", "Ga", "O", "O", "O", "O", "O", "O", "O", "O", "O", "O", "O", "O", "Ga", "Ga", "Ga", "Ga", "Ga", "Ga", "O", "O", "O", "O", "O", "O", "Ga", "Ga", "Ga", "Ga", "Ga", "Ga", "O", "O", "O", "O", "O", "O", "Be", "Be", "Be", "Be", "Be", "Be", "Be", "Be", "Be", "Be", "Be", "Be", "Be", "Be", "Be", "Be", "Be", "Be", "Be", "Be", "Be", "Be", "Be", "Be", "Be", "Be", "Be", "Be", "Be", "Be", "Be", "Be", "Be", "Be", "Be", "Be", "Be", "Be", "Be", "Be", "Be", "Be", "Be", "Be", "Be", "Be", "Be", "Be"], "positions_angstrom": [[-3.034, 11.416, 5.5], [-0.001, 5.622, 5.5], [-3.034, 5.622, 5.5], [-3.031, 8.907, 5.521], [0.002, 3.113, 5.521], [-3.031, 3.113, 5.521], [-4.549, 4.37, 5.765], [1.515, 4.37, 5.765], [-1.517, 4.37, 5.765], [-3.031, 7.26, 6.404], [0.001, 1.465, 6.404], [0.001, 7.26, 6.404], [-1.515, 7.25, 7.475], [-4.548, 7.25, 7.475], [-1.515, 1.456, 7.475], [-4.548, 4.403, 7.658], [1.517, 4.403, 7.658], [-1.515, 4.403, 7.658], [-3.032, 10.16, 8.669], [0.001, 4.366, 8.669], [-3.032, 4.366, 8.669], [-1.516, 7.35, 9.451], [-4.548, 7.35, 9.451], [-1.516, 1.556, 9.451], [-3.032, 8.558, 9.529], [0.0, 2.764, 9.529], [0.0, 8.558, 9.529], [-3.032, 5.952, 9.618], [0.0, 0.158, 9.618], [0.0, 5.952, 9.618], [-1.513, 7.124, 11.452], [-4.549, 7.118, 11.452], [1.509, 7.123, 11.448], [-4.544, 4.525, 11.553], [1.512, 4.519, 11.546], [-1.522, 4.523, 11.546], [-3.036, 11.524, 11.618], [-0.002, 5.731, 11.616], [-3.031, 5.738, 11.622], [-1.506, 8.713, 12.429], [1.513, 2.911, 12.425], [-1.531, 2.916, 12.424], [-3.026, 8.652, 13.444], [-0.013, 2.867, 13.442], [-0.001, 8.645, 13.483], [-3.022, 5.841, 13.569], [-0.018, 0.066, 13.553], [-0.001, 5.868, 13.558], [-1.508, 5.799, 14.595], [-4.559, 5.833, 14.585], [1.51, 5.805, 14.592], [-3.07, 8.736, 15.37], [0.03, 2.927, 15.369], [-3.04, 3.019, 15.42], [-1.555, 9.97, 15.407], [1.507, 4.188, 15.451], [-1.485, 4.156, 15.423], [-1.494, 7.371, 15.645], [-4.55, 7.448, 15.469], [-1.534, 1.574, 15.65], [-2.403, 9.229, 18.209], [-1.276, 7.283, 17.302], [0.134, 5.509, 18.24], [-4.648, 9.25, 18.18], [-3.41, 7.307, 18.193], [-2.14, 5.434, 18.273], [-0.869, 3.424, 18.22], [-5.663, 7.316, 18.212], [-4.414, 5.382, 18.233], [-3.169, 3.365, 18.193], [1.307, 7.256, 17.303], [-3.649, 11.201, 18.25], [-3.492, 9.886, 20.04], [-2.172, 7.904, 19.994], [-0.959, 5.99, 20.103], [0.303, 4.097, 20.01], [-4.494, 7.956, 20.019], [-3.242, 6.01, 20.079], [-1.977, 4.057, 19.993], [-0.709, 2.148, 20.073], [-5.529, 6.033, 20.071], [-1.209, 9.85, 20.009], [0.085, 7.897, 20.062], [1.304, 6.02, 20.088], [-2.363, 9.223, 21.87], [-1.099, 7.292, 21.87], [0.164, 5.36, 21.87], [-4.637, 9.223, 21.87], [-3.374, 7.292, 21.87], [-2.11, 5.36, 21.87], [-0.847, 3.429, 21.87], [-5.648, 7.292, 21.87], [-4.384, 5.36, 21.87], [-3.121, 3.429, 21.87], [1.175, 7.292, 21.87], [-3.626, 11.155, 21.87], [-3.542, 9.867, 23.655], [-2.279, 7.936, 23.655], [-1.015, 6.004, 23.655], [0.248, 4.073, 23.655], [-4.553, 7.936, 23.655], [-3.289, 6.004, 23.655], [-2.026, 4.073, 23.655], [-0.762, 2.141, 23.655], [-5.564, 6.004, 23.655], [-1.268, 9.867, 23.655], [-0.004, 7.936, 23.655], [1.259, 6.004, 23.655]]}, "notes_on_the_results": {"warnings": ["The first layer has been pulled out of shape. For 2 of its 12 Be, the nearest atom of the film's other layers is 2.90 to 3.03 Å away, against 2.19 Å as it was laid. Parting the film just behind that layer wasn't calculated.", "By PET-MAD's energies of known phases, these two would react, by 0.92 eV an atom. This is their contact before any new phase has grown."]}, "run_times": ["search of a film's placings with PET-MAD (108 atoms): 88 s on 16 vCPUs (AMD EPYC).", "r²SCAN+rVV10 relaxation of a slab, 5 runs (48 to 108 atoms): 83 to 193 s each on 16 vCPUs (Intel Xeon).", "r²SCAN+rVV10 levels of a slab (108 atoms): 78 s on 16 vCPUs (Intel Xeon)."]}